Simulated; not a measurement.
{"formula": "Ca3MgIr3", "space_group": "Cmcm", "property": "magnetic moments under pressure", "method": {"name": "r²SCAN, from cells of slightly less and more volume with the shape and atoms relaxed, at 0 K", "program": "dft", "known_error": "In our tests of r²SCAN on three strongly magnetic metals, the net moment's fall with pressure was within 12% of the measured one in two of them, but three times too small in YFe₂, and in 29 crystals whose d ln m/d ln V was 1 or more, another meta-GGA found no magnetic order in half, and typically differed by a factor of two in the rest."}, "notes": ["The values leave out spin–orbit coupling."], "caution": "The crystal's structure or ground state is in some doubt; see the notes after the results.", "structure": {"cell": {"a": 4.49, "b": 10.437, "c": 13.274}, "sites": [["Ca", "4c", 0, 0.0074, 0.25], ["Ca", "8f", 0, 0.28, 0.6104], ["Mg", "4a", 0, 0, 0], ["Ir", "4c", 0, 0.3155, 0.25], ["Ir", "8f", 0, 0.4338, 0.0866]], "relaxed_in": "r²SCAN", "starting_structure": "a guess, made by putting other elements into another crystal's structure, and relaxing or resizing it with learned potentials"}, "values": {"log_moment_slope_with_log_volume": 1.16, "hydrostatic_bulk_modulus_GPa": 73.9}, "ground_state": {"method": "r²SCAN", "program": "dft", "energy_above_hull_meV_per_atom": 0, "magnetic_order": "antiferromagnetic", "kind_of_order_is_decided_in_this_method": false}, "notes_on_the_results": {"notes": ["With 2% less and more volume (steps of 0.02 in ln V), and the shape and atoms relaxed, in the same magnetic order, the pressure changes by +1.55 and −1.41 GPa, which is a bulk modulus of 73.9 GPa. Each 1% of volume changes a by 0.36%, b by 0.43% and c by 0.22%.", "The integral of the spin density's size, which is 0.15 μB per atom, changes by −2.40% when squeezed and by +2.23% when stretched, so d ln m/d ln V is 1.16.", "The remaining notes are on the crystal's structure and ground state.", "The magnetic order is undecided, since the lowest states are too close to rank with confidence. DFT often gives a metal weak moments that the real one lacks, so this one's may not be real.", "Spin–orbit coupling takes the ground state's density of states at the Fermi level from 0.29 to 0.44 per eV per atom.", "Spin–orbit coupling takes the ground state's largest spin moment from 0.25 to 0.14 μB."]}, "run_times": {"this_property": ["r²SCAN relaxation in a fixed cell, 6 runs (28 atoms, 144 k-points, spin-polarised): from 63 s (2 steps) to 2.5 min (4 steps) on 16 vCPUs (Intel Xeon), summing to 12 min."]}}